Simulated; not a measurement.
{"formula": "Ag2CuHF6", "space_group": "Pmn2_1", "property": "band gap", "method": {"name": "HSE06, without phonons or spin–orbit coupling", "program": "dft", "known_error": "In our tests on 44 magnetic insulators of 3d metals, HSE06 missed the measured gap, mostly an edge of absorption, by 0.7 eV on average, and was usually too wide."}, "notes": ["HSE06's band edges were sought on its k-mesh, at points where the ground state's bands lie at or near their edges, and where its own levels pointed to a narrower gap. So a place that symmetry doesn't fix is usually taken from those bands, and is only rough.", "HSE06 can hold up moments and open a false gap in a compound of more than divalent copper that is really a metal.", "Coordinates of k are in the reciprocal axes of the conventional cell.", "The remaining notes are on the crystal's structure and ground state.", "r²SCAN can choose the wrong magnetic order, or give one to a crystal that really has none."], "values": {"band_gap_eV": 0.56, "gap_type": "direct", "valence_top_at": "near k = (0.31, 0.15, 0)", "conduction_bottom_at": "near k = (0.31, 0.15, 0)", "least_direct_gap_eV": 0.56, "sizes_of_the_largest_moments_within_atomic_spheres_μB": {"Cu": 0.79, "Ag": 0.33, "F": 0.11}}, "structure": {"cell": {"a": 9.369, "b": 6.049, "c": 4.601}, "sites": [["Ag", "4b", 0.1991, 0.2294, 0], ["Cu", "2a", 0, 0.7149, 0.0311], ["H", "2a", 0, 0.1778, 0.5185], ["F", "2a", 0, 0.0835, 0.3374], ["F", "2a", 0, 0.3043, 0.7602], ["F", "4b", 0.1417, 0.5603, 0.228], ["F", "4b", 0.1446, 0.8734, 0.837]], "relaxed_in": "r²SCAN", "starting_structure": "a calculated one from the Alexandria database"}, "ground_state": {"method": "r²SCAN", "program": "dft", "energy_above_hull_meV_per_atom": 46, "band_gap_eV": 0.12, "magnetic_order": "ferrimagnetic"}, "notes_on_the_results": {"notes": ["Both edges belong to the spin of the positive moments.", "The conduction bands are as low at a point near k = (0.39, 0, 0.02), to within 0.01 eV.", "The remaining notes are on the crystal's structure and ground state.", "The crystal's relaxation began in space group P2_1/c with 20 atoms in the primitive cell, and didn't keep that symmetry."]}, "run_times": {"this_property": ["HSE06 single point with band energies, 5 runs (20 atoms, 32 k-points, spin-polarised): from 49 s (bands at 10 k-points) to 2.3 min (bands at 9 k-points) on 16 vCPUs, summing to 8.4 min.", "PBEsol+U single point, 2 runs (20 atoms, 12 k-points, spin-polarised): 10 to 23 s each on 4 vCPUs (Intel Xeon).", "PBEsol+U search for the lowest filling of the orbitals (20 atoms, 12 k-points, spin-polarised, light settings): 40 s on 4 vCPUs (Intel Xeon).", "Together these used 2.3 vCPU-hours."]}}